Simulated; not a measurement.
{"formula": "SrCuAgAs2", "space_group": "P4/nmm", "property": "Bader charges", "method": {"name": "r²SCAN, with Bader's analysis of the density", "program": "our DFT code", "known_error": "In our tests on over 100 crystals, our DFT code's and VASP's mean charges of an element differed by 0.01 e in the median, and by about 0.3 e at most, in perchlorates, where our DFT code's match a calculation with all the electrons."}, "notes": ["Sites are numbered by element in the order of the structure's list, and are given only where an element's atoms differ by 0.05 e or more.", "A Bader charge is not an oxidation state: in a salt it's usually smaller, and in an alloy it also counts how the atoms share the space.", "Our own script averages the atoms' charges, and gives any maximum of the density on a bond between two like atoms of a non-metal or metalloid to those atoms.", "Electrons between the atoms, as in an electride, count as an atom's unless the density has a maximum there."], "values": {"mean_charges_e": {"Sr": 1.44, "Cu": 0.12, "Ag": -0.19, "As": -0.68}, "charges_of_unlike_sites_e": {"As1": -0.4, "As2": -0.97}, "mean_basin_volumes_Å3": {"Sr": 18.9, "Cu": 14.8, "Ag": 20.9, "As": 24.0}}, "structure": {"origin_choice": 2, "cell": {"a": 4.328, "c": 10.95}, "sites": [["Sr", "2c", 0.25, 0.25, 0.2307], ["Cu", "2a", 0.75, 0.25, 0], ["Ag", "2c", 0.25, 0.25, 0.6465], ["As", "2b", 0.75, 0.25, 0.5], ["As", "2c", 0.25, 0.25, 0.8815]], "relaxed_in": "r²SCAN", "starting_structure": "a calculated one from the Open Quantum Materials Database"}, "ground_state": {"method": "r²SCAN", "program": "our DFT code", "energy_above_hull_meV_per_atom": 78, "magnetic_order": "none"}, "run_times": {"this_property": ["Our DFT code, r²SCAN single point with Bader charges (10 atoms, 432 k-points): 28 s on 4 vCPUs (AMD EPYC)."]}}